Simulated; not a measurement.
{"formula": "K4Nb2S11", "space_group": "Pca2_1", "property": "the band gap in LAK, TASK, mTASK or HLE17, semilocal stand-ins for a hybrid", "method": {"name": "a meta-GGA made for gaps, starting from the crystal as relaxed in r²SCAN+rVV10", "program": "VASP 6.6.1", "settings": {"functional": "TASK"}, "run_in": "TASK", "in_general": "Each meta-GGA is self-consistent on the ground state's structure and magnetic order, without spin–orbit coupling. Against measured gaps, our mean signed errors for s–p semiconductors and for insulators over 4.5 eV were: TASK +0.1 and −0.5 eV, mTASK +0.4 and +0.5, LAK −0.2 and −2.4, HLE17 −0.3 and −1.7, and r²SCAN −0.6 and −2.5. All were low for oxides with empty d shells, and TASK averaged −0.7 in oxides and fluorides. VASP gives the levels, and our own scripts find the band edges. Any check in GPAW calls Libxc through a wrapper of our own for LAK and HLE17, and makes some of its PAW files afresh."}, "values": {"band_gap_in_TASK_in_eV": 2.0, "excess_of_the_least_direct_gap_over_the_band_gap_in_TASK_in_eV": 0}, "structure": {"cell": {"a": 13.093, "b": 7.417, "c": 17.83}, "sites": [["K", "4a", 0.038, 0.2102, 0], ["K", "4a", 0.0853, 0.1824, 0.2973], ["K", "4a", 0.2121, 0.8024, 0.1504], ["K", "4a", 0.226, 0.6494, 0.8983], ["Nb", "4a", 0.0635, 0.259, 0.7453], ["Nb", "4a", 0.1211, 0.2046, 0.5562], ["S", "4a", 0.0192, 0.4737, 0.6432], ["S", "4a", 0.0221, 0.0237, 0.6498], ["S", "4a", 0.0478, 0.7609, 1.0016], ["S", "4a", 0.0608, 0.4025, 0.4502], ["S", "4a", 0.0836, 0.7463, 0.309], ["S", "4a", 0.1023, 0.5817, 0.7313], ["S", "4a", 0.1636, 0.0113, 0.8003], ["S", "4a", 0.184, 0.2559, 0.8538], ["S", "4a", 0.1904, 0.9745, 0.493], ["S", "4a", 0.2355, 0.415, 0.0725], ["S", "4a", 0.2473, 0.2347, 0.6604]], "relaxed_in": "r²SCAN+rVV10", "starting_structure": "a measured one from the Crystallography Open Database"}, "notes_on_the_results": {"notes": ["Band gap in TASK, by VASP, on the structure that r²SCAN+rVV10 gave: 2.00 eV, direct, at the zone-boundary point k = (0, 0.5, 0). Here k is in the reciprocal axes of the conventional cell.", "Band gap in r²SCAN+rVV10 itself, by our DFT code in the ground state: 1.62 eV, direct, at the zone-boundary point k = (0, 0.5, 0)."]}, "run_times": {"this_calculation": ["VASP, TASK ground state and band-edge search (68 atoms, 6 k-points): 3.5 h on 16 vCPUs (Intel Xeon)."]}}